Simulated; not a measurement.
{"series": "one dangling bond's passivants (at H113, a dangling bond on Si, backed by three O) in a stack of SiO₂ on stretched Si(001), by the passivant", "what_changes": "the passivant", "about": "These values are gathered from the members' own records, and the series may have further members that aren't given here. A pair of members is compared in the methods that have both. The methods disagree on it if two put it in opposite orders, each by more than any stated margin, and it's otherwise too close to tell if one is within that margin. Signs are counted likewise. A percentage is null where the mean size is within the margin. Agreement between methods doesn't show that they're right.", "quantities": [{"quantity": "the binding energy against the free atoms or radicals, in eV, with the Fermi level at mid-gap in Si", "methods_and_checks": ["Plane-wave PAW DFT, with waves that fade out about a cutoff of 510 eV and end at 561, the one k-point (¼, ¼, ¼) and 0.01 eV of Gaussian smearing. The meta-GGA r²SCAN and the screened hybrid HSE06 each relaxed all the atoms, at a fixed lattice. The learned potential PET-MAD proposed the forms. Each defect is in its lowest held charge, and a group such as OH is whole unless a note says otherwise. A layer's band edges are calculated apart, in the same functional on a k-mesh, and lined up by the potential at its inner atoms. They are the bulk material's, and lack a thin layer's confinement, though a monolayer's are those of the lone sheet. A crystal's have r²SCAN's shift from spin–orbit coupling, which nothing else has, and a glass's lie in the tails of its bands. Against 10 measured activation energies of H₂'s reaction with dangling bonds and of the H's loss, with zero-point terms, HSE06 was 0.35 eV off on average (16% of their size). That missed our marks, but beat predicting no change between like cases. The others' mean misses were: HISS 0.36 eV (17%), r²SCAN 0.39 eV (18%). At the Si and Ge of a channel, its barriers counted from H₂ in the gas were on average 0.33 eV too low (21%), and its energies to free an H atom 0.48 eV too high (18%). Some of the measured barriers count from H₂ dissolved in the oxide, which could move that first error by 0.1 eV (6%) either way. Those are all in Si, SiGe, SiC or SiO₂, and no other material's, passivant's or step's energy was checked. r²SCAN's anharmonic X–H stretches were on average 2.6% from 12 measured ones, some of them on free surfaces. That failed our check, as it did no better between like cases than predicting no change. Against 10 measured levels of dangling bonds at Si and SiC under SiO₂, HSE06 was 0.58 eV off on average (28% of the gap). That failed our check, as it did no better between like cases than predicting no change. On Si its +1/0 levels were on average 0.31 eV too low (28%), and its 0/−1 levels 0.13 eV too high (12%). On SiC those of a C adatom over a second-layer C, which may not be the measured centre, were 2.01 eV too high (62%). Against 46 measured levels of main-group defects in bulk crystals, placed in the middle of such stacks' channels, HSE06 gave a value for 43, and was 0.13 eV off on average (7% of the gap). That missed our marks, but beat predicting no change between like cases. Against 24 measured levels of transition metals placed likewise, HSE06 was 0.18 eV off on average (13% of the gap). That passed our check. Against 9 measured levels in insulators, which are less surely assigned, HSE06 gave a value for 7, and was 0.54 eV off on average (8% of the insulator's calculated gap), mostly too low. That missed our marks, but beat predicting no change between like cases. Against 36 measured valence offsets at insulators, HSE06 was 0.73 eV off on average (36% of their size), mostly too low. That missed our marks, but beat predicting no change between like cases. HSE06's isotropic hyperfine couplings were a median of 22% from 9 measured ones. That missed our marks, but beat predicting no change between like cases. On SiO₂ on stretched Si(001): The disorder of so small a cell leaves a built-in field of about 0.5 V/nm in the film, in HSE06, which shifts its levels with depth."], "members": [{"member": "F", "note": "The stack was built round an H atom at this site, so a larger passivant may have less room than one that was there as the insulator grew. Bare: In r²SCAN the search found a lower electronic state for charge −1, whose energy is given without a relaxation of its own.", "HSE06": 6.93, "HISS": 7.08, "r²SCAN": 7.04}, {"member": "H", "note": "Bare: In r²SCAN the search found a lower electronic state for charge −1, whose energy is given without a relaxation of its own.", "HSE06": 4.22, "HISS": 4.29, "r²SCAN": 4.22}], "agreement": {"margin": 0.05, "all methods": {"on_each_member's_sign": {"agree": 2, "disagree": 0}, "on_each_pair's_order": {"agree": 1, "disagree": 0}}, "HISS against HSE06": {"on_each_member's_sign": {"agree": 2, "disagree": 0}, "on_each_pair's_order": {"agree": 1, "disagree": 0}, "mean_difference": 0.11, "mean_absolute_difference_as_percent_of_the_mean_size": 2.0, "mean_absolute_difference_in_changes_between_members_as_percent_of_their_mean_size": 3.0}, "r²SCAN against HSE06": {"on_each_member's_sign": {"agree": 2, "disagree": 0}, "on_each_pair's_order": {"agree": 1, "disagree": 0}, "mean_difference": 0.055, "mean_absolute_difference_as_percent_of_the_mean_size": 1.0, "mean_absolute_difference_in_changes_between_members_as_percent_of_their_mean_size": 4.1}}}, {"quantity": "the energy that passivation takes up, in eV, with atoms exchanged with their elements and the Fermi level at mid-gap in Si", "methods_and_checks": ["Plane-wave PAW DFT, with waves that fade out about a cutoff of 510 eV and end at 561, the one k-point (¼, ¼, ¼) and 0.01 eV of Gaussian smearing. The meta-GGA r²SCAN and the screened hybrid HSE06 each relaxed all the atoms, at a fixed lattice. The learned potential PET-MAD proposed the forms. Each defect is in its lowest held charge, and a group such as OH is whole unless a note says otherwise. A layer's band edges are calculated apart, in the same functional on a k-mesh, and lined up by the potential at its inner atoms. They are the bulk material's, and lack a thin layer's confinement, though a monolayer's are those of the lone sheet. A crystal's have r²SCAN's shift from spin–orbit coupling, which nothing else has, and a glass's lie in the tails of its bands. Against 10 measured activation energies of H₂'s reaction with dangling bonds and of the H's loss, with zero-point terms, HSE06 was 0.35 eV off on average (16% of their size). That missed our marks, but beat predicting no change between like cases. The others' mean misses were: HISS 0.36 eV (17%), r²SCAN 0.39 eV (18%). At the Si and Ge of a channel, its barriers counted from H₂ in the gas were on average 0.33 eV too low (21%), and its energies to free an H atom 0.48 eV too high (18%). Some of the measured barriers count from H₂ dissolved in the oxide, which could move that first error by 0.1 eV (6%) either way. Those are all in Si, SiGe, SiC or SiO₂, and no other material's, passivant's or step's energy was checked. r²SCAN's anharmonic X–H stretches were on average 2.6% from 12 measured ones, some of them on free surfaces. That failed our check, as it did no better between like cases than predicting no change. Against 10 measured levels of dangling bonds at Si and SiC under SiO₂, HSE06 was 0.58 eV off on average (28% of the gap). That failed our check, as it did no better between like cases than predicting no change. On Si its +1/0 levels were on average 0.31 eV too low (28%), and its 0/−1 levels 0.13 eV too high (12%). On SiC those of a C adatom over a second-layer C, which may not be the measured centre, were 2.01 eV too high (62%). Against 46 measured levels of main-group defects in bulk crystals, placed in the middle of such stacks' channels, HSE06 gave a value for 43, and was 0.13 eV off on average (7% of the gap). That missed our marks, but beat predicting no change between like cases. Against 24 measured levels of transition metals placed likewise, HSE06 was 0.18 eV off on average (13% of the gap). That passed our check. Against 9 measured levels in insulators, which are less surely assigned, HSE06 gave a value for 7, and was 0.54 eV off on average (8% of the insulator's calculated gap), mostly too low. That missed our marks, but beat predicting no change between like cases. Against 36 measured valence offsets at insulators, HSE06 was 0.73 eV off on average (36% of their size), mostly too low. That missed our marks, but beat predicting no change between like cases. HSE06's isotropic hyperfine couplings were a median of 22% from 9 measured ones. That missed our marks, but beat predicting no change between like cases. On SiO₂ on stretched Si(001): The disorder of so small a cell leaves a built-in field of about 0.5 V/nm in the film, in HSE06, which shifts its levels with depth."], "members": [{"member": "F", "note": "The stack was built round an H atom at this site, so a larger passivant may have less room than one that was there as the insulator grew. Bare: In r²SCAN the search found a lower electronic state for charge −1, whose energy is given without a relaxation of its own.", "HSE06": -6.16, "HISS": -6.44, "r²SCAN": -6.19}, {"member": "H", "note": "Bare: In r²SCAN the search found a lower electronic state for charge −1, whose energy is given without a relaxation of its own.", "HSE06": -1.96, "HISS": -2.03, "r²SCAN": -1.89}], "agreement": {"margin": 0.05, "all methods": {"on_each_member's_sign": {"agree": 2, "disagree": 0}, "on_each_pair's_order": {"agree": 1, "disagree": 0}}, "HISS against HSE06": {"on_each_member's_sign": {"agree": 2, "disagree": 0}, "on_each_pair's_order": {"agree": 1, "disagree": 0}, "mean_difference": -0.175, "mean_absolute_difference_as_percent_of_the_mean_size": 4.3, "mean_absolute_difference_in_changes_between_members_as_percent_of_their_mean_size": 5.0}, "r²SCAN against HSE06": {"on_each_member's_sign": {"agree": 2, "disagree": 0}, "on_each_pair's_order": {"agree": 1, "disagree": 0}, "mean_difference": 0.02, "mean_absolute_difference_as_percent_of_the_mean_size": 1.2, "mean_absolute_difference_in_changes_between_members_as_percent_of_their_mean_size": 2.4}}}]}